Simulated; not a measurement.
{"formula": "Sr3O(CO4)", "space_group": "I4/mcm", "property": "point defect", "of": {"defect": "La on Sr's site", "site": ["Sr", "8h", 0.1814, 0.6814, 0]}, "method": {"name": "r²SCAN supercell at one k-point, searched from several starting structures in PBEsol, corrected for its size, and set against HSE06's band edges", "program": "VASP 6.6.1, with our DFT code for the band edges and the permittivity, and pydefect 0.10.1 for the correction"}, "notes": ["The remaining notes are on the crystal's structure and ground state.", "The gap in r²SCAN is typically 20 to 30% too narrow, by our tests."], "caution": "Some of these results are doubtful; see the notes after them.", "values": {"host_band_gap_eV": 6.58, "stable_charges": [1, 0], "further_charges_may_be_stable": true, "transition_levels": [{"charges": "+1/0", "above_valence_band_eV": null, "below_conduction_band_eV": null}], "formation_energy_with_fermi_level_at_valence_band_top_eV": {"+1": -2.24, "0": null}, "formation_energy_with_fermi_level_in_mid_gap_eV": 1.05, "growth_for_these_energies": {"favours_the_defect": "most", "chemical_potentials_from_elements_at_0_K_eV": {"La": -4.43, "Sr": -2.77}, "in_equilibrium_with": ["the phases into which the crystal would decompose, in its place", "elemental C", "solid SrO from the Materials Project", "solid SrCO₃ from the Materials Project", "solid La₂O₃ from the Materials Project"]}, "unpaired_electrons": {"+1": 0, "0": 1}}, "structure": {"cell": {"a": 6.816, "c": 10.023}, "sites": [["Sr", "4a", 0, 0, 0.25], ["Sr", "8h", 0.1814, 0.6814, 0], ["C", "4b", 0, 0.5, 0.25], ["O", "4c", 0, 0, 0], ["O", "16l", 0.1182, 0.6182, 0.3328]], "relaxed_in": "r²SCAN", "starting_structure": "a guess, made by putting other elements into a known structure and scaling its cell"}, "ground_state": {"method": "r²SCAN", "program": "our DFT code", "energy_above_hull_meV_per_atom": 71, "magnetic_order": "none"}, "notes_on_the_results": {"notes": ["Charges from +1 to −3 were calculated, in a supercell of 72 atoms whose images lie 9.6 Å apart. There, at one mean-value k-point, away from Γ, VASP relaxed 22 defect structures with PBEsol, and then, with r²SCAN, the best at each charge that the defect held. A relaxation stops, often at its first step in the second functional, once it is predicted to gain under 4 meV more in the first or 8 meV in the second, and that gain is counted. One that runs out of steps may have up to 50 meV left. The size correction (after Kumagai and Oba) uses a static permittivity of 13.6 to 17.1 by axis. Of two sites it is on the one that is lowest at a charge of +1, by 0.04 eV in PBEsol. Its other charges were started only there, and on another site its levels may differ.", "Aligned by the mean electrostatic potential, HSE06's valence-band top lies 0.80 eV below r²SCAN's, and its conduction-band bottom 0.37 eV above r²SCAN's, whose gap is 5.41 eV with the supercell's settings. Unless it is said below, a deep level stays put while those edges move, so its depth changes by that edge's shift.", "At a charge of +1, it has 8 O at 2.41 to 2.64 Å, where Sr had 8 O at 2.50 to 2.68 Å. At a charge of 0, with one unpaired electron and 68% of the atoms' spin on one La, it has 8 O at 2.42 to 2.73 Å, where Sr had 8 O at 2.50 to 2.68 Å. At a charge of −1, it has 8 O at 2.44 to 2.79 Å, where Sr had 8 O at 2.50 to 2.68 Å. At a charge of −2, with one unpaired electron and 54% of the atoms' spin on one La, it has 7 O at 2.50 to 2.79 Å, where Sr had 8 O at 2.50 to 2.68 Å (of which 1 O is now 3.42 Å away), and 3 O atoms have moved 0.5 to 0.7 Å off their sites. At a charge of −3, it has 7 O at 2.53 to 2.84 Å, where Sr had 8 O at 2.50 to 2.68 Å (of which 1 O is now 3.58 Å away), and 2 O atoms have moved 0.7 to 0.8 Å off their sites.", "These energies put the crystal 71 meV per atom above its competing phases of other formulas, so it is taken as level with them, which narrows the chemical potentials' range or fixes them.", "The following capture's numbers are only for information, and aren't settled, since the energy of one of its two charges isn't. At a charge of 0 the defect can capture a hole from the valence-band top, which frees 5.34 eV. The atoms then move, by 7.1 amu^½ Å in mass-weighted distance, and give 1.19 eV to phonons, so the emission peaks at 4.15 eV. Of that relaxation, 0.48 eV is the correction for the cell's size, mostly for the ions' polarisation beyond it. The motion and its forces are only those within the cell. By the forces that set off that motion, the phonons' mean energy is 54 meV, and so the Huang–Rhys factor is 22. That makes the band 0.60 eV wide at half its height in the cold, and 0.68 eV at 300 K. The two states' parabolas cross 3.6 eV up, which is the classical barrier to capture without light. Any error in HSE06's gap passes into these energies.", "Where La has a partly filled d or f shell, its levels are less sure, since r²SCAN misplaces such a shell. The spin isn't settled, since with two unpaired electrons the charge of −1 lies only about 0.11 eV higher than with none; and with three unpaired electrons the charge of −2 lies only about 0.05 eV higher than with one.", "At a charge of 0 the electron settles on La, whose empty 4f levels r²SCAN puts too low, so that charge's energy and levels aren't settled. At a charge of −2 the electron settles on La, whose empty 4f levels r²SCAN puts too low, so that charge's energy and levels aren't settled. Whether a charge more negative than 0 is stable isn't known, since that turns on an energy that this method can't give.", "These numbers aren't settled, and are only for information. With the Fermi level at the valence-band top, the formation energy came out at 3.10 eV at a charge of 0, 8.94 eV at −1, 15.22 eV at −2 and 21.74 eV at −3. Counted from the valence-band top, the runs put the level (+1/0) at 5.34 eV, the level (0/−1) at 5.84 eV, the level (−1/−2) at 6.27 eV and the level (−2/−3) at 6.52 eV.", "O₂ is taken as no richer than at 1000 K and 1 bar, and all else is at 0 K. With the Fermi level less than 2.24 eV above the valence-band top its energy is below zero, so it would form until it had pushed the Fermi level back. No growth is in equilibrium with so unstable a crystal. Its own atoms' chemical potentials are on average 0.07 eV higher than those that are used, and one element's may be many times that, which would shift the formation energies, but not the levels.", "Each charge's spin was chosen at a k-point that splits degenerate levels, and in PBEsol unless another came close there, so a higher one may be the true one. This La has its usual valence at a charge of +1, so at −2 and −3 the last electrons may be trapped on the host's atoms beside it. Only the nearest neighbours are listed, so longer bonds may be left out. HSE06 often makes so wide a gap too narrow, by a few tenths of an eV or, in the widest, by over 2 eV, so levels may lie further from one edge or both than is given, and one just inside the true gap may be missed. The edges' error also passes into the formation energies of charged states, and of those with a shallow or localised carrier."], "on_the_method": {"known_error": "Twenty donors' levels were 0.15 eV from measured ones on average, but the seven deeper than 0.1 eV were 0.4 off and the worst 1.4; formation energies were 0.5 eV off for Schottky and Frenkel pairs, nearly all in halides, and a like calculation of neutral oxygen vacancies was 0.8 eV off."}}, "run_times": {"this_property": ["Our DFT code, r²SCAN single point (18 atoms, 75 k-points): 6 s on 4 vCPUs (Intel Xeon).", "Our DFT code, HSE06 single point with band energies (18 atoms, 3×3×3 k-mesh, bands at 2 k-points): 27 s on 16 vCPUs (AMD EPYC).", "Our DFT code, r²SCAN single point with band energies (18 atoms, 75 k-points, bands at 4 k-points): 13 s on 4 vCPUs (Intel Xeon).", "Our DFT code, r²SCAN DFPT Γ-point phonons, permittivity and Born charges with their ground state (18 atoms, 75 k-points, further k-points of its own for the field's response): 41 s on 16 vCPUs (Intel Xeon).", "pydefect, finite-size charge corrections, 27 runs: 2 to 3 s each on 4 vCPUs, summing to 76 s.", "Its runs, timed or not, include those on the perfect crystal, and any on an element, but not those behind its hull of competing phases."]}}